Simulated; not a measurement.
{"formula": "Sr2YbReO6", "space_group": "Fm-3m", "property": "electric field gradients and quadrupole couplings", "method": {"name": "r²SCAN", "program": "dft", "known_error": "In our tests on 74 crystals, none a known magnet or with a U, 83 quadrupole couplings lay typically 10% from the measured ones, but small ones can be far off, and in four salts with nearly degenerate d orbitals Fe's Mössbauer splittings were mostly 1.6 to 3 times too large."}, "notes": ["The gradients are for atoms at rest. Vzz is the tensor's principal value of largest size. A coupling is the size of eQVzz/h, for the isotope's tabulated quadrupole moment Q (Stone, IAEA, INDC(NDS)-0833, 2021).", "Spin–orbit coupling is left out, which can move the gradients at and beside Yb and Re. In our tests it moved some heavy elements' by next to nothing, and Bi's in Bi₂Se₃ by over half.", "The remaining notes are on the crystal's structure and ground state.", "A real form can lie above another if it is made at high pressure or temperature. DFT can also misrank two forms, as r²SCAN puts rutile above anatase, and hcp Co above bcc.", "r²SCAN binds trivalent Yb too weakly, by about 0.6 eV for each Yb atom beyond its usual error, and divalent YbCl₂ by 0.4, in our tests against measurement. It also puts Yb's filled 4f levels too high, which narrows the gap of a compound of divalent Yb or closes it.", "r²SCAN can give a metal moments that are too large, or that the real one lacks, and can choose the wrong order."], "caution": "Some of these results are doubtful; see the notes after them.", "structure": {"cell": {"a": 8.214}, "sites": [["Sr", "8c", 0.25, 0.25, 0.25], ["Yb", "4a", 0, 0, 0], ["Re", "4b", 0.5, 0.5, 0.5], ["O", "24e", 0.2645, 0, 0]], "relaxed_in": "r²SCAN", "starting_structure": "a calculated one from the Materials Project"}, "values": {"sites": {"Sr": {"Vzz_1e21_V_per_m2": 0.41, "asymmetry": 0.0, "isotope": "87Sr", "quadrupole_coupling_size_MHz": 3.05, "highest_NQR_line_MHz": 0.508}, "Yb": {"Vzz_1e21_V_per_m2": null}, "Re": {"Vzz_1e21_V_per_m2": null}, "O": {"Vzz_1e21_V_per_m2": 1.97, "asymmetry": 0.0, "Vzz_axis": "along ⟨100⟩", "isotope": "17O", "quadrupole_coupling_size_MHz": 1.22, "highest_NQR_line_MHz": 0.366}}}, "ground_state": {"method": "r²SCAN", "program": "dft", "energy_above_hull_meV_per_atom": 42, "magnetic_order": "ferrimagnetic", "kind_of_order_is_decided_in_this_method": false}, "notes_on_the_results": {"notes": ["In 10²¹ V/m², Vzz comes out as +22.7 (asymmetry 0.00) at Yb. That isn't given as a value, since the f shell may be partly filled, and this calculation can't be relied on for which of its orbitals are filled.", "In 10²¹ V/m², Vzz comes out as −0.02 (asymmetry 0.00) at Re. That isn't given as a value, since this run lacks the harder PAW data that we use for that element.", "Among the atoms of O, Vzz lies along 3 different directions.", "By Löwdin's projections, O's p orbital along the axis of Vzz holds 1.61 electrons, and the two across it 1.68 each on average. These counts move charge from anions to cations, so they compare only between sites with like neighbours, and to about 0.03 electron. In our tests an imbalance of under 0.2 electron followed the gradient poorly.", "At Sr, a coarser mesh of k-points may change the gradient by up to a quarter, or by 0.04 × 10²¹ V/m² where it is small.", "The gradients are those of the magnetic state, whose order, uneven filling of the orbitals or slight distortion can give a site a gradient or an asymmetry that the structure's symmetry forbids. Where it makes a site's atoms differ, the largest is given. Vzz runs from +0.92 to +1.97 at O. An NQR line leaves out the hyperfine field of that order, which would split it.", "The remaining notes are on the crystal's structure and ground state.", "The crystal lies 42 meV per atom above another structure of this formula, one built by analogy with a form of Sr₂CaReO₆, in space group P2_1/c.", "The magnetic order is undecided, since the lowest states are too close to rank with confidence.", "A distortion to a lower symmetry strains the crystal by up to 0.2%, which is averaged out in the structure that is given.", "With an open 4f shell on Yb, the crystal may really have a gap: in our tests r²SCAN left none in NaYbS₂, to which HSE06 gave 2.2 eV.", "The ground state leaves out spin–orbit coupling, which is strong on Re, and can change or remove the moments, and with them the order and any gap."]}, "run_times": {"this_property": ["r²SCAN single point with electric field gradients, 2 runs (10 atoms, spin-polarised): 56 s (11×11×11 k-mesh) and 90 s (14×14×14 k-mesh) on 16 vCPUs (AMD EPYC).", "r²SCAN single point (10 atoms, 9×9×9 k-mesh, spin-polarised): 44 s on 16 vCPUs (AMD EPYC).", "Together these used 51 vCPU-minutes."]}}